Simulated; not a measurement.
{"what": "The passage of one Cu atom through monolayer 1H-MoS₂ with a 21.8° tilt boundary of pentagons and heptagons, with S–S bonds.", "series": ["Metals through monolayer 1H-MoS₂ with a 21.8° tilt boundary of pentagons and heptagons, with S–S bonds (the metal changes)", "Cu through openings in monolayer 1H-MoS₂ (the opening changes)"], "method": "Plane-wave PAW DFT in our DFT code, with a smooth cutoff about 450 eV, Gaussian smearing of 0.01 eV, a dipole correction and a search for lower electronic states at each minimum and top. Structures, and every value that names no other method, are from r²SCAN+rVV10 on Γ alone, at its own lattice constant. The values of HSE06+rVV10, rev-vdW-DF2, RPBE are single points at those structures, and not their own minima or saddles. HSE06's rVV10 has our DFT code's own fitted damping. RPBE has no dispersion. Each value under energies includes the change that r²SCAN+rVV10 gave on a Γ-centred 3×3 k-mesh. The periodic cell is neutral, with one guest, and the sheet free-standing, with no substrate, metal film or field. Energies are static, with no zero-point or thermal terms, and with collinear spin and no spin–orbit coupling.", "search": "The learned potential PET-MAD-S 1.6 proposed the structures: it dropped the atom on up to ten spots of each face (or of one, where they're alike) and put it at 16 random places in the sheet, all within 2.6 Å of the defect's middle, and relaxed 6 ways through, of which 2 had their minima relaxed in DFT. The minima and tops given here were then relaxed in r²SCAN+rVV10, with every atom free and the cell fixed, the tops by a climbing elastic band. The atom was also dropped into the widest channel in r²SCAN+rVV10 itself. The path is the lowest over all those hops, which may be joined through copies by symmetry. Hops that looked far lower than the highest weren't climbed. No path was tried on which the atom stays behind in place of one of the sheet's, so a lower route may exist. The landings and the path were chosen on the coarser k-mesh. In choosing the deepest minimum, one more within 0.15 eV of the lowest was also compared on the finer one.", "lab_check": "The barriers are unchecked, as we found no measured one for a metal's passage through a known opening. Against related measurements, mostly on supported sheets or bulk crystals, r²SCAN+rVV10 missed two of our marks. Taking a top under the free atom's energy plus 0.3 eV as passable, it gave 4 of 5 reported outcomes (3 of them inferred with DFT's help), but not the only one that was blocked, Au at bilayer silica. For K on graphene it gave a binding 46% (0.46 eV) stronger, and a height just over 7% lower, than those on graphite, against marks of 25% and 7%. It met our marks on 6 bond lengths in graphene's holes (1.2% off on average; 4 are EXAFS fits of N-doped carbon powders) and on adatoms' sites and magnetism (5 of 6 right, but not Co's site).", "known_errors": "The search can miss a lower path or minimum. A second one, with other random starts and twice the effort, moved 5 of 58 random cases' barriers by over 0.1 eV: one down by 0.4 eV (53%), and four up by 8 to 14%. Another learned potential led DFT to a barrier over 0.1 eV lower in 2 of 27 (by 4 to 5%), and to such a deeper minimum in 1 of 28 (by 7% of its binding). Cells about twice as large moved 10 barriers by 0.05 eV on average (1.5% of their mean, but 45% of the smallest), and their binding energies by up to 7%, though the cases that depend most on the k-mesh weren't among them. In 4 cases VASP, on the same structures, differed by up to 0.02 eV in the barrier (at most 8%) and up to 0.13 eV in the binding energy (29% of that one).", "definitions": "A minimum counts if the guest has pulled none of the sheet's atoms from its place and lies within 3.4 Å of the defect's axis, or else only where no other was found. A landing is the lowest such one that an atom dropped from that side relaxed into, which can lie within the sheet, or at which the proposed paths stopped at over 2.1 Å from the middle on that side, if the way from there has the same top. A barrier is the path's top over that landing, so it leaves out the energy to get away again afterwards. The binding energy is the free atom's and the empty sheet's, less that of the deepest minimum that counts, which needn't lie on the path. A height is over the sheet's middle plane, as that lies about the atom. The solid metal is fcc Cu.", "empty_sheet": {"cell": "Mo40S80", "unstrained_lattice_constant_A": 3.172, "faces_are_alike": true, "widest_straight_channel_radius_to_the_nuclei_A": 2.02, "cell_moment_muB": {"r²SCAN+rVV10": 0.0, "HSE06+rVV10": 0.0, "rev-vdW-DF2": 0.0, "RPBE": 0.0}, "highest_filled_and_lowest_empty_level_from_the_upper_vacuum_eV": {"r²SCAN+rVV10": [-5.43, -5.31], "HSE06+rVV10": [-5.77, -5.17]}, "about": "The cell holds two opposed boundaries, 10.5 Å apart, and its sides were relaxed before the guest came. The second has the other element's like bonds, and the levels can be its."}, "free_atom_moment_muB": {"r²SCAN+rVV10": 1.0, "HSE06+rVV10": 1.0, "rev-vdW-DF2": 1.0, "RPBE": 1.0}, "outcome": "In r²SCAN+rVV10 the opening holds the atom 1.8 eV more tightly than the perfect sheet does, so getting away costs more than passing.", "energies": {"barrier_from_above_eV": {"r²SCAN+rVV10": 0.31, "HSE06+rVV10": 0.31, "rev-vdW-DF2": 0.27, "RPBE": 0.32}, "binding_energy_eV": {"r²SCAN+rVV10": 3.62, "HSE06+rVV10": 3.09, "rev-vdW-DF2": 3.16, "RPBE": 2.34}, "top_over_the_free_atom_eV": {"r²SCAN+rVV10": -3.31, "HSE06+rVV10": -2.78, "rev-vdW-DF2": -2.88, "RPBE": -2.02}, "deepest_minimum_over_the_solid_metal_eV": {"r²SCAN+rVV10": 0.52}, "top_over_the_solid_metal_eV": {"r²SCAN+rVV10": 0.82}, "deepest_minimum_over_an_adatom_on_the_perfect_sheet_eV": {"r²SCAN+rVV10": -1.84, "HSE06+rVV10": -1.71, "rev-vdW-DF2": -1.8, "RPBE": -1.56}, "top_over_an_adatom_on_the_perfect_sheet_eV": {"r²SCAN+rVV10": -1.53, "HSE06+rVV10": -1.4, "rev-vdW-DF2": -1.53, "RPBE": -1.24}}, "agreement": {"barrier_from_above": "The 4 functionals span 0.05 eV (16% of r²SCAN+rVV10's value), and agree on the sign.", "binding_energy": "The 4 functionals span 1.28 eV (35% of r²SCAN+rVV10's value), and agree on the sign.", "top_over_the_free_atom": "The 4 functionals span 1.29 eV (39% of r²SCAN+rVV10's value), and agree on the sign."}, "rates": {"about": "log₁₀ of the passages a second of an atom at the upper landing, by Arrhenius's law with an assumed, and not calculated, attempt frequency of 10¹³ per second. It leaves out getting away on the far side, and the atom's leaving by easier ways.", "at_100_C": {"r²SCAN+rVV10": 8.8, "HSE06+rVV10": 8.8, "rev-vdW-DF2": 9.4, "RPBE": 8.7, "spread_in_decades": 0.7}, "at_400_C": {"r²SCAN+rVV10": 10.7, "HSE06+rVV10": 10.7, "rev-vdW-DF2": 11.0, "RPBE": 10.6, "spread_in_decades": 0.4}}, "landing_from_above": {"height_A": 0.92, "nearest_neighbours_A": {"S": [2.16, 2.16, 2.56, 2.56], "Mo": [2.6, 2.6, 2.62]}, "guest_hirshfeld_moment_muB": 0.0, "guest_bader_charge_e": 0.35, "sheet_bonds_opened": ["S–S from 2.07 to 2.74 Å"], "largest_move_of_a_sheet_atom_A": 0.37, "cell_moment_muB": {"r²SCAN+rVV10": 1.0, "HSE06+rVV10": 1.0, "rev-vdW-DF2": 1.0, "RPBE": 1.0}, "highest_filled_and_lowest_empty_level_from_the_upper_vacuum_eV": {"r²SCAN+rVV10": [-5.5, -5.44], "HSE06+rVV10": [-5.8, -5.41]}}, "top_of_the_path": {"height_A": -0.16, "nearest_neighbours_A": {"S": [2.18, 2.18, 2.3, 2.3], "Mo": [2.54, 2.54, 2.92, 3.06, 3.06]}, "guest_hirshfeld_moment_muB": 0.0, "guest_bader_charge_e": 0.37, "sheet_bonds_opened": ["S–S from 2.07 to 2.67 Å"], "largest_move_of_a_sheet_atom_A": 0.3, "cell_moment_muB": {"r²SCAN+rVV10": 1.0, "HSE06+rVV10": 1.0, "rev-vdW-DF2": 1.0, "RPBE": 1.0}, "highest_filled_and_lowest_empty_level_from_the_upper_vacuum_eV": {"r²SCAN+rVV10": [-5.5, -5.44], "HSE06+rVV10": [-5.82, -5.4]}, "energy_of_bending_the_sheet_alone_eV": 1.11}, "path": {"about": "From above to below, in r²SCAN+rVV10, without the finer mesh. Energies count from the landing from above, and the images' include the smearing's entropy.", "steps": [{"minimum_eV": 0.0, "height_A": 0.92, "nearest_neighbours_A": {"S": [2.16, 2.16, 2.56, 2.56], "Mo": [2.6, 2.6, 2.62]}}, {"hop": "climbed", "top_eV": 0.3, "images_height_A": [0.92, 0.3, -0.16, -0.66, -0.93], "images_eV": [0.0, 0.28, 0.3, 0.08, 0.08], "images_cell_moment_muB": [1.0, 1.0, 1.0, 1.0, 3.0]}, {"minimum_eV": 0.0, "height_A": -0.92, "nearest_neighbours_A": {"S": [2.16, 2.16, 2.56, 2.56], "Mo": [2.6, 2.6, 2.62]}}], "crosses_this_far_from_the_axis_A": 1.0, "higher_paths_tops_eV": [0.33]}, "structures": {"about": "Cartesian positions in Å, from r²SCAN+rVV10, of the guest and of 24 of the sheet's atoms about its way.", "cell": [[16.932, 0.0, 0.0], [0.0, 20.971, 0.0], [0.0, 0.0, 17.0]], "empty": ["Mo -0.55 2.23 0.00", "S -1.19 3.98 1.54", "S -1.19 3.98 -1.54", "S -1.87 1.04 1.67", "S -1.87 1.04 -1.67", "S 1.22 1.80 1.53", "S 1.22 1.80 -1.53", "Mo 2.41 3.28 0.00", "Mo -0.55 -2.23 0.00", "S 1.22 -1.80 1.53", "S 1.22 -1.80 -1.53", "S -1.87 -1.04 1.67", "S -1.87 -1.04 -1.67", "S -1.19 -3.98 1.54", "S -1.19 -3.98 -1.54", "S -4.79 0.00 1.56", "S -4.79 0.00 -1.56", "Mo 2.41 -3.28 0.00", "S -4.27 3.06 1.59", "Mo -3.67 1.41 0.00", "Mo 1.90 0.00 0.00", "S 3.68 0.00 1.56", "S 3.68 0.00 -1.56", "Mo -3.67 -1.41 0.00"], "landing_from_above": ["Cu -0.43 0.00 1.06", "Mo -0.61 2.42 0.13", "S -1.20 4.21 1.59", "S -1.21 4.05 -1.53", "S -1.91 1.37 1.82", "S -1.83 1.06 -1.49", "S 1.26 1.84 1.62", "S 1.20 1.77 -1.38", "Mo 2.41 3.31 0.05", "Mo -0.61 -2.42 0.13", "S 1.26 -1.84 1.62", "S 1.20 -1.77 -1.38", "S -1.91 -1.37 1.82", "S -1.83 -1.06 -1.49", "S -1.20 -4.21 1.59", "S -1.21 -4.05 -1.53", "S -4.76 0.00 1.65", "S -4.74 0.00 -1.46", "Mo 2.41 -3.31 0.05", "S -4.29 3.14 1.64", "Mo -3.67 1.44 0.11", "Mo 2.03 0.00 0.12", "S 3.76 0.00 1.68", "S 3.70 0.00 -1.51", "Mo -3.66 -1.44 0.11"], "top_of_the_path": ["Cu -0.98 0.00 -0.22", "Mo -0.59 2.50 -0.05", "S -1.21 4.16 1.56", "S -1.20 4.22 -1.57", "S -1.81 1.20 1.56", "S -1.84 1.33 -1.72", "S 1.21 1.83 1.46", "S 1.23 1.85 -1.54", "Mo 2.42 3.33 -0.02", "Mo -0.59 -2.50 -0.05", "S 1.21 -1.83 1.46", "S 1.23 -1.85 -1.54", "S -1.81 -1.20 1.56", "S -1.84 -1.33 -1.72", "S -1.21 -4.16 1.56", "S -1.20 -4.22 -1.57", "S -4.71 0.00 1.50", "S -4.72 0.00 -1.61", "Mo 2.42 -3.33 -0.02", "S -4.26 3.08 1.57", "Mo -3.66 1.47 -0.06", "Mo 1.93 0.00 -0.05", "S 3.67 0.00 1.54", "S 3.68 0.00 -1.61", "Mo -3.66 -1.47 -0.06"]}, "run_times": ["relaxation with r²SCAN+rVV10 in our DFT code (3 atoms): 6 s on 8 vCPUs (AMD EPYC).", "starting structures, relaxed by the learned potential PET-MAD-S 1.6 (120 atoms): 83 s on 4 vCPUs (AMD EPYC).", "relaxation with r²SCAN+rVV10 in our DFT code (120 atoms): 51 s on 16 vCPUs (AMD EPYC).", "r²SCAN+rVV10 relaxations in our DFT code, with searches for lower electronic states, 7 runs (120 to 121 atoms): 254 to 763 s each on 16 vCPUs (AMD EPYC).", "a search for resting places and paths, by the learned potential PET-MAD-S 1.6 (121 atoms): 851 s on 8 vCPUs (Intel Xeon).", "r²SCAN+rVV10 climbing elastic band in our DFT code, with a search for lower electronic states at its top, 3 runs (121 atoms): 1,575 to 2,680 s each on 16 vCPUs (AMD EPYC).", "single points in our DFT code, with searches for lower electronic states, by r²SCAN+rVV10, rev-vdW-DF2, RPBE, 5 runs (1 to 121 atoms): 31 to 3,150 s each on 16 vCPUs (AMD EPYC, Intel Xeon).", "HSE06+rVV10 single point in our DFT code, started from r²SCAN+rVV10's, with searches for lower electronic states, 4 runs (1 to 121 atoms): 22 to 201 s each on one H200.", "single points in our DFT code, with searches for lower electronic states, by r²SCAN+rVV10 (120 atoms): 233 s on 16 vCPUs (AMD EPYC).", "r²SCAN+rVV10 relaxation of the solid metal in our DFT code (1 atoms): 8 s on 8 vCPUs (AMD EPYC)."]}